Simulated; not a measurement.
{"guest": "As", "face": "Al₃Ti(110)", "about": "As in place of Al, from the face inwards. That bears on whether it gathers at the face of a growing film of Al3Ti, or is buried in it. The face was cut from the crystal with a = 3.83, c = 8.61 Å, with Al outermost.", "method": "Plane-wave PAW DFT in VASP 6.6.1, with its usual datasets at 450 eV. rev-vdW-DF2 made the structures, from the proposals of the learned potential PET-MAD. RPBE, BEEF-vdW and r²SCAN+rVV10 are single points on those, with all lengths scaled to each one's own lattice. The face is an ideal one, in a small cell with no other defect, and energies are electronic unless they say otherwise. The slab is Al42Ti12, 10.8 Å thick with its lowest 18 atoms held, in a cell of 0.70 nm² by 24.3 Å. Its k-mesh is 3×3 for structures and 4×4 shifted for energies, which are extrapolated from a Gaussian smearing of 0.2 eV, and have a dipole correction. The slab's runs have no spin, and each state was tested for a magnet from one start in rev-vdW-DF2. Against rev-vdW-DF2's, lengths are +1.0% in RPBE, +0.1% in BEEF-vdW, -0.4% in r²SCAN+rVV10. The guest is counted from AsH3 less 3/2 H2, in the gas, and the atom that it replaces from solid Al, which needn't be in equilibrium with this compound.", "search": "One Al atom was replaced in each of 4 of its planes, which belong to 2 unlike sublattices. Energies are compared within each. At each site, PET-MAD relaxed 32 starts up to 1.5 Å off the site, and DFT the lowest one or two that stayed within 2.4 Å of it and left the other atoms on theirs. Any structure in which whole planes of the film had slid was set aside, even if lower, since these values are for the unfaulted film. The guest may be lower between the atoms, on top of the face, or where a neighbour has filled the site, none of which is sought here, and nor is any barrier.", "known_errors": ["Our check against measurements, mostly quoted ones, had only lone atoms in pure metals, with no halogen and only two on a lattice site. It added the interstitials' zero-point energies. For the deepest H's energy against the enthalpy of solution in the bulk, in 14 cases (H), rev-vdW-DF2 was off by a mean 0.11 eV (24% of their mean size), and by 21% in the changes between them, which met our mark. The first figure is 42% in RPBE, 52% in BEEF-vdW and 23% in r²SCAN+rVV10. For the face's state against the deepest, beside the enthalpy of segregation, in 15 cases (C, S, Si and H), rev-vdW-DF2 was off by a mean 0.29 eV (23% of their mean size), and by 56% in the changes between them, which missed our mark. The first figure is 25% in RPBE, 25% in BEEF-vdW and 30% in r²SCAN+rVV10. Those on a lattice site were off by 0.70 eV (50%) and 0.75 eV (79%), against measurements that we had marked beforehand as weak.", "In random samples, the differences between a case's states and tops moved by a mean 0.01 eV (1% of their mean size) and at most 0.10 eV, in 174 cases, with two more k-points each way in rev-vdW-DF2. Lone atoms' formation energies then moved by a mean 0.01 eV (1% of their mean size) and at most 0.14 eV, in 171 cases. The Bader charges' grid wasn't tested.", "Our DFT code, a second code with its own datasets, differed on the energies between states and tops by a mean 0.02 eV (1% of their mean size) and at most 0.14 eV, in 122 cases, and in r²SCAN+rVV10 by a mean 0.02 eV (1% of their mean size) and at most 0.15 eV, in 122 cases. It didn't repeat the formation energies.", "On lattice sites, a larger slab moved those differences in rev-vdW-DF2 by a mean 0.11 eV (13% of their mean size) and at most 0.53 eV, in 18 cases, and the formation energies by a mean 0.09 eV (5% of their mean size) and at most 0.59 eV, in 20 cases.", "Between the atoms, a larger slab moved those differences in rev-vdW-DF2 by a mean 0.08 eV (4% of their mean size) and at most 0.37 eV, in 9 cases, and the formation energies by a mean 0.05 eV (4% of their mean size) and at most 0.20 eV, in 9 cases.", "With three times the starts, on the same potential, 1 of 119 states and 1 of 15 tops were new or over 0.05 eV lower."], "sites": [{"site_under_the_outermost_atoms_Å": 0.0, "sublattice": "A", "the_guest_lies": "in the site", "formation_energy_eV": {"rev-vdW-DF2": -1.73, "RPBE": -1.27, "BEEF-vdW": -1.61, "r²SCAN+rVV10": -1.67, "range": "0.46 eV, 29% of their mean size", "signs": "agree"}, "energy_over_that_at_5.4_Å_eV": {"rev-vdW-DF2": -0.65, "RPBE": -0.81, "BEEF-vdW": -0.81, "r²SCAN+rVV10": -0.83, "range": "0.18 eV, 23% of their mean size", "signs": "agree"}, "in_rev-vdW-DF2": {"move_off_the_site_Å": 0.09, "height_over_the_clean_face's_outermost_atoms_Å": -0.09, "nearest_neighbours_Å": {"Al": [2.58, 2.75, 2.75, 2.81, 2.81], "Ti": [2.74, 2.74]}, "bader_charge_e": -1.51, "largest_move_of_a_film_atom_Å": 0.09, "it_and_its_neighbours_Å": "As 0.00 0.00 -0.09; Al 0.00 0.00 -2.67; Ti 0.19 2.49 -1.23; Ti -0.19 -2.49 -1.23; Al 2.46 1.24 -0.06; Al -2.46 -1.24 -0.06; Al -2.25 1.30 -1.15; Al 2.25 -1.30 -1.15"}}, {"site_under_the_outermost_atoms_Å": 1.1, "sublattice": "B", "the_guest_lies": "in the site", "formation_energy_eV": {"rev-vdW-DF2": -1.32, "RPBE": -0.74, "BEEF-vdW": -1.09, "r²SCAN+rVV10": -1.12, "range": "0.58 eV, 54% of their mean size", "signs": "agree"}, "energy_over_that_at_4.0_Å_eV": {"rev-vdW-DF2": -0.1, "RPBE": -0.12, "BEEF-vdW": -0.15, "r²SCAN+rVV10": -0.1, "range": "0.05 eV, 43% of their mean size", "signs": "agree"}, "in_rev-vdW-DF2": {"move_off_the_site_Å": 0.16, "height_over_the_clean_face's_outermost_atoms_Å": -0.95, "nearest_neighbours_Å": {"Ti": [2.61, 2.61, 2.95], "Al": [2.79, 2.79, 2.8, 2.8, 3.12, 3.12, 3.12, 3.12]}, "bader_charge_e": -1.35, "largest_move_of_a_film_atom_Å": 0.12, "it_and_its_neighbours_Å": "As 0.00 0.00 -0.95; Ti -2.29 -1.21 -1.24; Ti 2.29 1.21 -1.24; Al 0.13 2.62 0.00; Al 2.24 -1.36 0.00; Al -2.25 1.36 0.00; Al -0.13 -2.62 0.00; Ti 0.00 0.00 -3.90; Al 0.17 2.60 -2.67; Al -2.24 1.32 -2.67; Al -0.17 -2.60 -2.67; Al 2.24 -1.32 -2.67"}}, {"site_under_the_outermost_atoms_Å": 4.0, "sublattice": "B", "the_guest_lies": "in the site", "formation_energy_eV": {"rev-vdW-DF2": -1.21, "RPBE": -0.63, "BEEF-vdW": -0.94, "r²SCAN+rVV10": -1.02, "range": "0.58 eV, 61% of their mean size", "signs": "agree"}, "in_rev-vdW-DF2": {"move_off_the_site_Å": 0.01, "height_over_the_clean_face's_outermost_atoms_Å": -3.97, "nearest_neighbours_Å": {"Ti": [2.57, 2.58, 2.6, 2.6], "Al": [2.92, 2.92, 2.92, 2.92, 2.96, 2.96, 2.96, 2.96]}, "bader_charge_e": -1.32, "largest_move_of_a_film_atom_Å": 0.15, "it_and_its_neighbours_Å": "As 0.00 0.00 -3.97; Ti 0.00 0.00 -1.40; Ti 0.00 0.00 -6.55; Ti -2.30 -1.21 -4.03; Ti 2.29 1.22 -4.03; Al -0.16 -2.61 -2.66; Al -2.25 1.34 -2.66; Al 2.25 -1.34 -2.66; Al 0.16 2.61 -2.66; Al 2.25 -1.32 -5.37; Al -2.25 1.32 -5.37; Al -0.17 -2.60 -5.37; Al 0.17 2.60 -5.37"}}, {"site_under_the_outermost_atoms_Å": 5.4, "sublattice": "A", "the_guest_lies": "in the site", "formation_energy_eV": {"rev-vdW-DF2": -1.08, "RPBE": -0.47, "BEEF-vdW": -0.8, "r²SCAN+rVV10": -0.84, "range": "0.61 eV, 76% of their mean size", "signs": "agree"}, "in_rev-vdW-DF2": {"move_off_the_site_Å": 0.01, "height_over_the_clean_face's_outermost_atoms_Å": -5.35, "nearest_neighbours_Å": {"Al": [2.73, 2.73, 2.73, 2.73, 2.99, 2.99, 3.0, 3.0], "Ti": [2.8, 2.8, 2.81, 2.81]}, "bader_charge_e": -1.53, "largest_move_of_a_film_atom_Å": 0.11, "it_and_its_neighbours_Å": "As 0.00 0.00 -5.35; Al 0.00 0.00 -2.62; Al -2.42 -1.28 -5.36; Al 2.42 1.28 -5.36; Al 0.00 0.00 -8.08; Ti -2.16 1.25 -6.62; Ti 2.16 -1.25 -6.62; Ti -0.18 -2.49 -4.06; Ti 0.18 2.49 -4.06; Al 0.18 2.63 -6.76; Al -0.18 -2.63 -6.76; Al 2.28 -1.33 -3.92; Al -2.28 1.33 -3.92"}}], "run_times": ["rev-vdW-DF2 single points on a crystal at several volumes in VASP, 2 runs (1 to 4 atoms): 364 to 546 s each on 16 vCPUs (AMD EPYC).", "RPBE single points on a crystal at several volumes in VASP, 2 runs (1 to 4 atoms): 19 to 60 s each on 16 vCPUs (AMD EPYC).", "BEEF-vdW single points on a crystal at several volumes in VASP, 2 runs (1 to 4 atoms): 347 to 553 s each on 16 vCPUs (AMD EPYC).", "r²SCAN+rVV10 single points on a crystal at several volumes in VASP, 2 runs (1 to 4 atoms): 100 to 242 s each on 16 vCPUs (AMD EPYC).", "a search with the learned potential PET-MAD, 5 runs (54 atoms): 29 to 70 s each on 16 vCPUs (AMD EPYC, Intel Xeon).", "rev-vdW-DF2 relaxation of a slab in VASP, with the learned potential PET-MAD choosing the steps, 6 runs (54 atoms): 390 to 758 s each on 16 vCPUs (AMD EPYC, Intel Xeon).", "rev-vdW-DF2 single point on a slab in VASP, with Bader's charges by critic2, 5 runs (54 atoms): 591 to 1,061 s each on 16 vCPUs (AMD EPYC).", "RPBE, BEEF-vdW and r²SCAN+rVV10 single points on a slab in VASP, 5 runs (54 atoms): 1,692 to 5,303 s each on 16 vCPUs (AMD EPYC).", "rev-vdW-DF2 test for spin in VASP, 5 runs (54 atoms): 953 to 4,094 s each on 16 vCPUs (AMD EPYC, Intel Xeon).", "rev-vdW-DF2 relaxation of a molecule, and its single points in four functionals, in VASP, 2 runs (2 to 4 atoms): 132 to 254 s each on 16 vCPUs (AMD EPYC)."]}